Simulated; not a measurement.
{"formula": "InSe2", "space_group": "C2/m", "property": "point defect", "of": {"defect": "In vacancy"}, "method": {"name": "r²SCAN+rVV10 supercell at one k-point, searched from several starting structures in PBEsol, corrected for its size, and set against HSE06's band edges", "program": "VASP 6.6.1, with our DFT code for the band edges and the permittivity, and pydefect 0.10.1 for the correction", "known_error": "This sort of defect wasn't checked systematically, but donors' levels deeper than 0.1 eV were 0.4 eV from measured ones on average, and anion vacancies' 0.6 eV; formation energies were 0.5 eV off for Schottky and Frenkel pairs, nearly all in halides, and a like calculation of neutral oxygen vacancies was 0.8 eV off."}, "notes": ["Charges from +3 to −3 were calculated, in a supercell of 48 atoms whose images lie 10.7 Å apart. There, at one mean-value k-point, away from Γ, VASP relaxed 22 defect structures with PBEsol, and then, with r²SCAN+rVV10, the best at each charge that the defect held. A relaxation stops, often at its first step in the second functional, once it is predicted to gain under 4 meV more in the first or 8 meV in the second, and that gain is counted. One that runs out of steps may have up to 50 meV left. The size correction (after Kumagai and Oba) uses a static permittivity of 11.2 to 15.9 by axis.", "Only the nearest neighbours are listed, so longer bonds may be left out."], "caution": "Some of these results are doubtful; see the notes after them.", "structure": {"cell": {"a": 7.285, "b": 3.909, "c": 11.072, "beta": 96.51}, "sites": [["In", "4i", 0.0213, 0, 0.2512], ["Se", "4i", 0.3174, 0, 0.866], ["Se", "4i", 0.4055, 0, 0.4062]], "relaxed_in": "r²SCAN+rVV10", "starting_structure": "a calculated one from the Alexandria database"}, "values": {"stable_charges": null, "transition_levels": null, "formation_energy_with_fermi_level_at_valence_band_top_eV": null, "formation_energy_with_fermi_level_in_mid_gap_eV": null}, "ground_state": {"method": "r²SCAN+rVV10", "program": "our DFT code", "energy_above_hull_meV_per_atom": 49, "magnetic_order": "none"}, "notes_on_the_results": {"notes": ["The band edges are HSE06's, by our DFT code, 0.9 eV apart. Aligned by the mean electrostatic potential, HSE06's valence-band top lies 0.22 eV below r²SCAN+rVV10's, and its conduction-band bottom 0.16 eV above r²SCAN+rVV10's, whose gap is 0.48 eV with the supercell's settings. Unless it is said below, a deep level stays put while those edges move, so its depth changes by that edge's shift.", "The defect's levels aren't settled, since at a charge of −1, −2 and −3 the whole cell rearranged. Started from the same rearrangement, the perfect supercell falls by 0.42 eV in PBEsol, so at the search's rough settings the crystal itself isn't stable.", "The study goes on without counting those runs of the defect, so none of the numbers below is settled. That leaves no calculated state at a charge of −1 and −2, though one there may be stable. It may lie far lower, so any formation energy below may be far too high, and any charge beyond those that were calculated is a guess. Started from the distortion around one of the defect's states, the perfect supercell falls by 0.42 eV in PBEsol, and each state's energy may hold a gain of that kind. As the Fermi level rises through the gap, the defect's charge goes from 0 to −3. (0/−3) isn't settled: at a charge of −1, a state that holds its hole may be missing. The charge of 0 may not be stable at all, since the state at a charge of −2 may lie lower. At a charge of 0 the hole has a wide orbital made of the band's own states, so that hole's energy is counted from the valence-band top, and moves with it from r²SCAN to HSE06.", "At a charge of 0, with one unpaired electron and 47% of the atoms' spin on two Se, one Se atom nearby moves 1.1 Å towards the site, and then has 4 Se at 2.47 to 2.94 Å, while one other Se atom moves 0.9 Å. At a charge of −3, its 6 nearest Se (at first 2.65 to 3.11 Å away) move by up to 0.1 Å outwards and 0.5 Å inwards.", "Formation energy, not settled: 1.89 eV with the Fermi level in mid-gap (1.89 eV at the valence-band top and 1.15 eV at the conduction-band bottom), under the conditions of growth that favour the defect most, with a chemical potential, counted from the element at 0 K, of −1.69 eV for In, in equilibrium with elemental Se and solid In₂Se₃ (structure by analogy). These energies put the crystal 49 meV per atom above its competing phases of other formulas, so it is taken as level with them, which narrows the chemical potentials' range or fixes them.", "At a charge of −1, −2 and −3 at least one starting structure didn't settle, or rearranged the whole cell, and is left out.", "These further numbers aren't settled. A state at a charge of +1 isn't counted, since a carrier is too loosely held for this method to be trusted on its energy. States at a charge of −1, −2 and −3 aren't counted, since the whole cell rearranged. If they are counted, then by r²SCAN+rVV10's own states, at +3, +2, +1, 0, −1, −2 and −3, (+1/−1) lies 0.09 eV above the valence-band top, the metastable (−2/−3) lies 0.41 eV below the conduction-band bottom, (−1/−3) lies 0.24 eV below the conduction-band bottom, the metastable (−1/−2) lies 0.08 eV below the conduction-band bottom and the uncounted state at a charge of −2 misses being stable by 0.17 eV. A carrier in a wide orbital is counted from its band edge there, and moves with it from r²SCAN to HSE06. The energy of so spread a hole depends on the cell. At its one k-point, the perfect crystal's highest filled level lies 0.07 eV below the valence-band top. A rearranged cell's energy may include the 0.42 eV that the perfect supercell gains too. The formation energy in mid-gap is then 1.49 eV, under the conditions of growth that favour the defect most.", "The remaining notes are on the crystal's structure and ground state.", "In r²SCAN+rVV10, a gap as narrow as this crystal's is often half the real one, or less."]}, "run_times": {"this_property": ["Our DFT code, r²SCAN single point, 2 runs (6 atoms): 4 s (60 k-points) and 12 s (288 k-points) on 4 vCPUs (AMD EPYC).", "Our DFT code, r²SCAN single point with band energies (6 atoms, 192 k-points, bands at 234 k-points): 9 s on 16 vCPUs (AMD EPYC).", "Our DFT code, r²SCAN single point with band energies, 3 runs (6 atoms): from 7 s (144 k-points, bands at 4 k-points) to 12 s (192 k-points, bands at 22 k-points) on 4 vCPUs (AMD EPYC), summing to 28 s.", "Our DFT code, HSE06 single point with band energies (6 atoms, 98 k-points, bands at 6 k-points): 99 s on 16 vCPUs (AMD EPYC).", "Our DFT code, r²SCAN DFPT Γ-point phonons, permittivity and Born charges with their ground state (6 atoms, 192 k-points, further k-points of its own for the field's response): 3.3 min on 16 vCPUs (Intel Xeon).", "pydefect, finite-size charge corrections, 29 runs: 2 to 4 s each on 4 vCPUs, summing to 75 s.", "Its runs, timed or not, include those on the perfect crystal, and any on an element, but not those behind its hull of competing phases."]}}